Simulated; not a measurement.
{"formula": "Mg2FeSbO6", "space_group": "R3", "property": "magnetic ordering temperature, exchange couplings and magnons", "method": {"name": "r²SCAN+U (U = 2.5 eV on Fe) fit to collinear orders' energies, with a classical Monte Carlo", "program": "The DFT code and UppASD 6.0.2", "known_error": "On oxides and fluorides with a U it was mostly too low, and came within a quarter of the measured ordering temperature for 7 of 9 in our first test but only 1 of 11 in a second, where it gave 0.1 to 2 times the measured one, and it was far too high for a ferromagnetic iodide."}, "notes": ["These values belong to the calculated collinear order, which may well not be the real one, and another order would have others.", "The couplings are from the energies of collinear orders, with the relaxed crystal held. 18 runs were made, in cells of up to 40 atoms. The k-meshes have 24 to 60 points.", "The model leaves out anisotropy, which can hold a collinear order against a small gain.", "The Curie–Weiss temperature is much rougher than an ordering temperature, and can have the wrong sign where couplings compete.", "A coupling's neighbours are the number of such pairs that an atom of its first site has, on average.", "With the same couplings, quantum spins S would have mean-field and Curie–Weiss temperatures (S + 1)/S times as large as these classical ones.", "With a U the couplings and magnons may still be too strong. Classical spins order too low, which can hide that in the temperature.", "The values leave out spin–orbit coupling.", "The remaining notes are on the crystal's structure and ground state.", "In our tests on oxides, the gap in r²SCAN with a U missed measured ones by 0.5 eV on average, and was about as often too wide as too narrow.", "r²SCAN+U can choose the wrong magnetic order, or give one to a crystal that really has none."], "caution": "Some of these results are doubtful; see the notes after them.", "structure": {"cell": {"a": 5.149, "c": 13.811}, "sites": [["Mg", "3a", 0, 0, 0], ["Mg", "3a", 0, 0, 0.4955], ["Fe", "3a", 0, 0, 0.2104], ["Sb", "3a", 0, 0, 0.7038], ["O", "9b", 0.0385, 0.3514, 0.7719], ["O", "9b", 0.042, 0.6813, 0.2741]], "relaxed_in": "r²SCAN+U (U = 2.5 eV on Fe)", "starting_structure": "a calculated one from the Alexandria database"}, "values": {"neel_temperature_K": null, "mean_field_temperature_K": null, "curie_weiss_temperature_K": -37, "model_keeps_the_order": false, "magnon_bandwidth_meV": null, "mean_spins_with_what_they_induce_μB": {"Fe": 5.0}, "chief_couplings": [{"pair": "Fe–Fe", "distance_Å": 5.15, "neighbours": 6, "spins": "67% opposed", "J_meV": -0.53}, {"pair": "Fe–Fe", "distance_Å": 5.48, "neighbours": 6, "spins": "67% opposed", "J_meV": -1.05}, {"pair": "Fe–Fe", "distance_Å": 7.52, "neighbours": 6, "spins": "parallel", "J_meV": 0.03}, {"pair": "Fe–Fe", "distance_Å": 8.92, "neighbours": 6, "spins": "67% opposed", "J_meV": -0.03}, {"pair": "Fe–Fe", "distance_Å": 9.11, "neighbours": 6, "spins": "67% opposed", "J_meV": 0.0}]}, "ground_state": {"method": "r²SCAN+U", "program": "dft", "energy_above_hull_meV_per_atom": 16, "magnetic_order": "antiferromagnetic"}, "notes_on_the_results": {"notes": ["They are fitted to E = −Σ J e·e over pairs of unit vectors, so a positive J favours parallel spins. There are 6 couplings, out to 9.1 Å, which take in those of longer bonds. Of the couplings, 1 is too small to tell from none, and taken as none. The fit misses the energies by 0.00 meV per spin, where those energies span 6.5 meV per spin.", "All of one atom's couplings add up to: Fe +3.40 meV. In such a sum each counts as positive where it favours this order. In the model, parallel spins lie 6.5 meV per spin above this order, with the structure held.", "Cooled in UppASD, the model ends in a spiral or canted state, 0.19 meV per spin below this order. That gain is 9.9% of the cooled state's energy. In that state the Fe–Fe pairs at 5.15 Å that are opposed in this order have a mean cosine of −0.45, and the Fe–Fe pairs at 5.48 Å that are parallel in this order have a mean cosine of 0.00.", "In a classical Monte Carlo (UppASD) the cooled state orders at 5.4 K, against 15 K in mean field. Since that state isn't the collinear order that was calculated, neither of its temperatures is given as a value."]}, "run_times": {"this_property": ["r²SCAN+U single point, 16 runs (spin-polarised): from 10 s (20 atoms, 60 k-points) to 29 s (40 atoms, 30 k-points) on 16 vCPUs (AMD EPYC), summing to 5.2 min.", "r²SCAN+U single point, 2 runs (20 atoms, 49 k-points, spin-polarised): 20 to 22 s each on 4 vCPUs (AMD EPYC).", "UppASD, classical Heisenberg Monte Carlo temperature scan with the model's ground state (2 spins and 30 couplings per cell, supercells of some thousands of spins): 54 s on 16 vCPUs (AMD EPYC).", "Together these used 1.7 vCPU-hours."]}}